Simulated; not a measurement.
{"formula": "CaV2O6", "space_group": "C2/m", "property": "large polarons", "method": {"name": "r²SCAN, by Fröhlich's model and Feynman's solution of it, from the band masses, the Born charges and the vibrations at Γ", "program": "dft", "known_error": "In our tests on six simple semiconductors and halides, the electrons' coupling lay within 20% of the value that follows from measurements in five (listed by Devreese, arXiv:cond-mat/0004497) and was half of it in CuCl (whose measured phonon we took from memory), and holes, edges of d or f bands and compounds of Pb, Bi or Po weren't tested."}, "notes": ["Masses are in electron masses, at the polar phonons' energy from each band edge, and α is the Fröhlich coupling. The model leaves out short-range forces, which can trap a carrier whatever its α.", "Here k is in the reciprocal vectors of the cell that is given.", "The remaining notes are on the crystal's structure and ground state.", "A crystal with this formula and space group has been made, but this one began from another, predicted structure, and needn't have the same arrangement of atoms.", "In our tests on thirteen oxides of pentavalent V, the gap in r²SCAN was from 13% narrower than the measured one to 30% wider, and more often wider."], "structure": {"cell": {"a": 9.358, "b": 3.579, "c": 7.126, "beta": 111.8}, "sites": [["Ca", "2a", 0, 0, 0], ["V", "4i", 0.1883, 0, 0.6384], ["O", "4i", 0.0308, 0, 0.6928], ["O", "4i", 0.3026, 0, 0.4349], ["O", "4i", 0.3318, 0, 0.8645]], "relaxed_in": "r²SCAN", "starting_structure": "a calculated one from the Alexandria database"}, "values": {"electron_frohlich_coupling": 3.79, "electron_polaron_binding_meV": 281, "electron_polaron_mass_m_e": null, "hole_frohlich_coupling": 4.45, "hole_polaron_binding_meV": 363, "hole_polaron_mass_m_e": null, "mean_longitudinal_polar_phonon_meV": 73}, "ground_state": {"method": "r²SCAN", "program": "dft", "energy_above_hull_meV_per_atom": 7, "magnetic_order": "none"}, "notes_on_the_results": {"notes": ["ε∞ is 4.67 and ε₀ is 18.5, and 1/ε∞ − 1/ε₀, as a mean over directions, is 0.157. The longitudinal polar modes that screen most lie between 33 and 120 meV. One mean stands for them only roughly.", "Electrons, at the zone-boundary point k = (1, 0, 0): the conductivity mass is 2.5, and α uses ⟨√m⟩² = 2.7. Summed over the polar modes, α is 3.79, and with a mean phonon of 70 meV the length √(ħ/2mω) is 4.4 Å. The polaron is bound by 281 meV, and its mass is 7.2. With the band's anisotropy, the coupling adds to the polaron's mass, to first order, as α = 4.57 would in a round band. By direction and band, the masses run from about 1.3 to 15 or more, so one mass stands for them only roughly. So heavy a carrier, with so short a length, may really be a small polaron, which this model doesn't describe. The band is no ellipsoid, and by a rough estimate its warping could change the polaron's mass by a tenth to a fifth. Another valley at a point near k = (0.59, 0.35, −0.39), 0.06 eV further from the gap, is left out. By another interpolation of the bands, summed over the whole zone with any other valleys, the conductivity mass is about 3.2 instead, so the polaron's mass counts as no value.", "Holes, at the zone-boundary point k = (0.5, 0.5, 0): the conductivity mass is 3.2, and α uses ⟨√m⟩² = 4.3. Summed over the polar modes, α is 4.45, and with a mean phonon of 76 meV the length √(ħ/2mω) is 3.4 Å. The polaron is bound by 363 meV, and its mass is 20. With the band's anisotropy, the coupling adds to the polaron's mass, to first order, as α = 7.20 would in a round band. By direction and band, the masses run from about 0.87 to 20 or more, so one mass stands for them only roughly. The polaron's mass counts as no value, since at so strong a coupling it rises steeply with any error in α, and the carrier may trap itself. Many carriers would lie further from the edge than the band was followed, so the conductivity mass and the polaron's mass are rough.", "Each band within 0.12 eV of an edge is calculated out to 0.4 Å⁻¹ from it, and interpolated smoothly between the calculated directions. The conductivity mass is from the carriers' mean squared speed in those bands, by Boltzmann's weights. Their kT is set to two fifths of the phonons' energy, so that a parabolic band's current would be carried at that energy.", "For the coupling and the range of masses, a band is taken as a parabola in each direction, which understates α and the polaron's mass where it flattens further out. Where it doesn't reach the phonons' energy, the parabola is fitted where it comes nearest to that, and is rough. In the coupling, a split-off band counts by its Boltzmann factor at 300 K, or is left out if it's over 0.04 eV away and flat in some direction. A polaron's mass is the conductivity mass times the factor that Feynman's whole solution gives for the ellipsoid that best fits its band.", "The remaining notes are on the crystal's structure and ground state.", "The crystal lies 7 meV per atom above another structure of this formula, one from the Materials Project in space group C2/m too but 14% larger in volume."]}, "run_times": {"this_property": ["r²SCAN DFPT Γ-point phonons, permittivity and Born charges with their ground state (9 atoms, 100 k-points, further k-points of its own for the field's response): 13 s on 16 vCPUs (AMD EPYC).", "r²SCAN single point with band energies, 8 runs (9 atoms, 100 k-points): from 6 s (bands at 15 k-points) to 17 s (bands at 189 k-points) on 4 vCPUs (AMD EPYC), summing to 72 s.", "Together these used 8.3 vCPU-minutes."]}}